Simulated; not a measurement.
{"formula": "MgGaVO4", "space_group": "Imma", "property": "effective masses", "method": {"name": "r²SCAN+U without spin–orbit coupling or phonons, as the bare bands' conductivity masses, averaged over each edge's carriers at 300 K", "program": "The DFT code and BoltzTraP2 26.3.1"}, "notes": ["A carrier's mass is the harmonic mean over directions.", "The distance to the next band is the least at one k-point, among the states within 0.1 eV of the edge.", "The masses are averaged over magnetic domains.", "The moments are held in their order, which a real crystal may have lost at 300 K. Another order, even of nearly the same energy, can halve or double a heavy mass.", "These masses can depend strongly on the U, and with the same U two codes differed by a quarter in one of our tests. Real carriers in such a crystal may hop as small polarons, which are left out.", "The remaining notes are on the crystal's structure and ground state.", "In our tests on oxides, the gap in r²SCAN with a U missed measured ones by 0.5 eV on average, and was about as often too wide as too narrow.", "r²SCAN+U can choose the wrong magnetic order, or give one to a crystal that really has none."], "caution": "Some of these results are doubtful; see the notes after them.", "structure": {"cell": {"a": 5.899, "b": 5.883, "c": 8.304}, "sites": [["Mg", "4c", 0.25, 0.25, 0.25], ["Ga", "4e", 0, 0.25, 0.6313], ["V", "4a", 0, 0, 0], ["O", "8h", 0, 0.0076, 0.238], ["O", "8i", 0.2418, 0.25, 0.0015]], "relaxed_in": "r²SCAN+U (U = 1 eV on V)", "starting_structure": "a calculated one from the Alexandria database"}, "values": {"electron_mass_mₑ": 6.0, "electron_masses_by_direction_mₑ": {"along c": 5.1, "along b": 5.2, "along a": 8.8}, "electron_density_of_states_mass_mₑ": 4.9, "effective_density_of_conduction_states_at_300_K_per_cm3": 2.7e+20, "distance_to_the_next_conduction_band_of_its_spin_eV": 0.0, "hole_mass_mₑ": 5.8, "hole_masses_by_direction_mₑ": {"along c": 3.6, "along a": 7.2, "along b": 10}, "hole_density_of_states_mass_mₑ": 5.5, "effective_density_of_valence_states_at_300_K_per_cm3": 3.2e+20, "distance_to_the_next_valence_band_of_its_spin_eV": 0.0}, "ground_state": {"method": "r²SCAN+U", "program": "dft", "energy_above_hull_meV_per_atom": 0, "magnetic_order": "antiferromagnetic"}, "notes_on_the_results": {"notes": ["The gap of these bands, 1.45 eV, is well under HSE06's, 3.03, but HSE06 can overstate the gaps of such compounds, so either may be the nearer.", "The magnetic cell is twice as large as the crystal's primitive cell. That folds the bands, so the next band can be the same one, brought from another wavevector."], "on_the_method": {"known_error": "We have no test on magnets or on bands as narrow as its electrons' and holes', whose masses depend strongly on the functional and the U, and whose real carriers often hop as small polarons."}}, "run_times": {"this_property": ["r²SCAN+U single point with band energies, 5 runs (28 atoms, 192 k-points, spin-polarised): from 40 s (bands at 60 k-points) to 2.0 min (bands at 320 k-points) on 16 vCPUs (AMD EPYC), summing to 6.2 min.", "BoltzTraP2, band interpolation and Boltzmann transport (28 atoms, 12 bands, 390 irreducible k-points): 8 s on 4 vCPUs (AMD EPYC).", "Together these used 99 vCPU-minutes."]}}